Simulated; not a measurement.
{"formula": "Ba2Hf3Se8", "space_group": "C2/m", "property": "Bader charges", "method": {"name": "r²SCAN+rVV10, with Bader's analysis of the density", "program": "our DFT code", "known_error": "In our tests on over 100 crystals, our DFT code's and VASP's mean charges of an element differed by 0.01 e in the median, and by about 0.3 e at most, in perchlorates, where our DFT code's match a calculation with all the electrons."}, "notes": ["Sites are numbered by element in the order of the structure's list, and are given only where an element's atoms differ by 0.05 e or more.", "A Bader charge is not an oxidation state: in a salt it's usually smaller, and in an alloy it also counts how the atoms share the space.", "Our own script averages the atoms' charges, and gives any maximum of the density on a bond between two like atoms of a non-metal or metalloid to those atoms.", "The values leave out spin–orbit coupling.", "The remaining notes are on the crystal's structure and ground state.", "The gap in r²SCAN+rVV10 is typically 20 to 30% too narrow, by our tests.", "With spin–orbit coupling a gap in r²SCAN+rVV10 is usually too narrow, so it needn't be nearer the real one than the gap without."], "structure": {"cell": {"a": 15.482, "b": 7.836, "c": 6.819, "beta": 107.66}, "sites": [["Ba", "4i", 0.2588, 0, 0.8266], ["Hf", "2a", 0, 0, 0], ["Hf", "4h", 0, 0.2612, 0.5], ["Se", "4i", 0.1001, 0, 0.3955], ["Se", "4i", 0.3896, 0, 0.5417], ["Se", "8j", 0.0988, 0.238, 0.8941]], "relaxed_in": "r²SCAN+rVV10", "starting_structure": "a calculated one from the Alexandria database"}, "values": {"mean_charges_e": {"Ba": 1.48, "Hf": 2.13, "Se": -1.17}, "charges_of_unlike_sites_e": {"Se1": -1.19, "Se2": -1.12, "Se3": -1.18}, "mean_basin_volumes_Å3": {"Ba": 29.2, "Hf": 13.4, "Se": 36.6}}, "ground_state": {"method": "r²SCAN+rVV10", "program": "our DFT code", "energy_above_hull_meV_per_atom": 75, "magnetic_order": "none"}, "run_times": {"this_property": ["Our DFT code, r²SCAN+rVV10 single point with Bader charges (13 atoms, 120 k-points): 21 s on 16 vCPUs (AMD EPYC)."]}}